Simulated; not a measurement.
{"formula": "Cs2CaMgAs2", "space_group": "P-4m2", "property": "relaxed structure and formation energy", "method": {"name": "r²SCAN+rVV10", "program": "dft"}, "notes": ["A learned potential took the relaxation's first steps, and DFT finished it. No distortion of lower symmetry was looked for, except any that an order of spins or orbitals brings, so the crystal may be unstable against one.", "The hull is built from a list of measured and predicted phases of these elements, in the same method. Most of those were relaxed by a learned potential and then loosely by DFT, which in a few left the potential's cell as it was.", "The formation energy is relative to bcc Cs, fcc Ca, hcp Mg and grey As.", "Our list of phases has no other structure of this formula, so none was compared.", "The gap in r²SCAN+rVV10 is typically 20 to 30% too narrow, by our tests."], "structure": {"cell": {"a": 4.871, "c": 8.375}, "sites": [["Cs", "2g", 0, 0.5, 0.3673], ["Ca", "1a", 0, 0, 0], ["Mg", "1b", 0.5, 0.5, 0], ["As", "2g", 0, 0.5, 0.822]], "relaxed_in": "r²SCAN+rVV10", "before_relaxation": {"source": "a calculated one from the Open Quantum Materials Database", "space_group": "P-4m2", "cell": {"a": 4.927, "c": 8.556}, "sites": [["Cs", "2g", 0, 0.5, 0.3598], ["Ca", "1a", 0, 0, 0], ["Mg", "1b", 0.5, 0.5, 0], ["As", "2g", 0, 0.5, 0.8233]]}}, "values": {"formation_energy_eV_per_atom": -0.954, "energy_above_hull_meV_per_atom": 15, "cohesive_energy_eV_per_atom": 2.91, "band_gap_eV": 1.67, "gap_is_direct": false, "least_direct_gap_eV": 1.77, "density_g_per_cm3": 4.01, "volume_Å3_per_atom": 33.12, "magnetic_order": "none", "dimensions_of_bonding": 3, "is_polar": false, "nearest_neighbours_Å": {"Ca–As": 2.86, "Mg–As": 2.86, "Cs–As": 3.79}, "neighbours": {"Cs": "5 As (4 at 3.79 and 1 at 3.81 Å) [CsAs₅ square pyramid; 1 more As at 4.57 Å]", "Ca": "4 As at 2.86 Å [CaAs₄ tetrahedron, angles 106 to 117°]", "Mg": "4 As at 2.86 Å [MgAs₄ tetrahedron, angles 106 to 117°]", "As": "2 Ca at 2.86 Å, 2 Mg at 2.86 Å and 5 Cs (4 at 3.79 and 1 at 3.81 Å)"}, "shortest_distances_of_other_pairs_Å": {"Ca–Mg": 3.44, "Cs–Ca": 3.92, "Cs–Mg": 3.92}, "lowest_mixture_of_other_formulas": [{"formula": "CsCaAs", "space_group": "P4/nmm", "share_of_atoms": 0.5, "formation_energy_eV_per_atom": -1.081, "structure_is_by_analogy": true}, {"formula": "CsMgAs", "space_group": "P4/nmm", "share_of_atoms": 0.5, "formation_energy_eV_per_atom": -0.858, "structure_is_by_analogy": true}], "energy_above_that_mixture_meV_per_atom": 15}, "notes_on_the_results": {"notes": ["Through its 4 As, Ca shares edges with 4 Mg, and corners with 4 Ca (Ca–As–Ca 117°). Through its 4 As, Mg shares edges with 4 Ca, and corners with 4 Mg (Mg–As–Mg 117°). That count leaves out Cs.", "No moments survive from a start with parallel spins.", "The band gap is indirect, from a point near k = (0.34, 0, 0) to Γ. The least direct gap lies at Γ. Here k is in the reciprocal axes of the conventional cell."], "on_the_method": {"known_error": "On compounds with a large volume per atom in our tests, it missed measured formation enthalpies by 0.06 eV per atom and volumes by 1.7% on average. Its competing phases and elements may have used any of our builds. Put on one zero, their energies agreed within 0.13 meV per atom in nine of ten, but about one magnetic run in fifty ended in another state."}}, "run_times": {"relaxation_and_ground_state": ["The learned potential PET-MAD, first guess at the structure, which DFT may not use (6 atoms): 11 s on 4 vCPUs (AMD EPYC).", "r²SCAN+rVV10 single point, 2 runs (6 atoms): 17 s (192 k-points) and 19 s (75 k-points, spin-polarised) on 4 vCPUs (Intel Xeon).", "r²SCAN+rVV10 relaxation (6 atoms, 75 k-points, 5 steps): 17 s on 4 vCPUs (Intel Xeon).", "r²SCAN+rVV10 single point with band energies, 3 runs (6 atoms, 75 k-points): from 12 s (bands at 13 k-points) to 26 s (bands at 59 k-points) on 4 vCPUs (Intel Xeon), summing to 51 s.", "Together these used 7.7 vCPU-minutes."]}}